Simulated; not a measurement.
{"layers_of": "EtCp", "formula": "C7H9", "series": "Only the coverage changes.", "abbreviations": {"EtCp": "ethylcyclopentadienyl, C7H9"}, "face": "CoSi₂(110)", "about": "Part of a network of reactions for the thermal atomic layer deposition of CoSi2 on itself. The slab was cut from the crystal at rev-vdW-DF2's lattice (a = 5.349 Å), and is 7.6 Å thick, with its lowest 60% of atoms held and Co and Si outermost. In rev-vdW-DF2 its surface energy is 16% above that of the lowest face that was tried, (111), at chemical potentials midway between those of the film's equilibria with its two neighbouring solids. In rev-vdW-DF2's tests of this slab with Cl, CO and an adatom, a finer k-mesh than the energies' moved an energy of adsorption by up to 0.03 eV (1.8%), a wider cell (where the site was the same) by 0.02 eV (1.3%), and more held layers by 0.03 eV (1.8%), where the percentages are of those energies' mean size.", "method": "Plane-wave PAW DFT in our DFT code. rev-vdW-DF2 made the structures and vibrations, from starts that learned potentials proposed, and r²SCAN+rVV10, optB88-vdW and RPBE are single points on those structures. optB88-vdW is close kin to rev-vdW-DF2, so their agreement shows little. RPBE has no dispersion, so it binds large fragments too weakly, to the slab and to each other. A star marks what is adsorbed. Energies are electronic, with no zero-point energy unless they say so. PET-MAD ran with D3 dispersion. The slab is Co40Si80, with its lowest 72 atoms held, in a cell of 1.62 nm² by 27.5 Å, with a dipole correction. Its k-mesh is 2×2 shifted for structures and 2×2 shifted for energies, which are extrapolated from a Gaussian smearing of 0.2 eV. Each energy had a search for lower electronic states. rev-vdW-DF2's also tested for a magnet, and the other methods have spin only where it found one. Each layer is the lowest that was found with every copy whole and touching the slab, and with no atom of the slab over about 1.8 Å from its site. It has to repeat with the cell, so an order that doesn't fit is missed. Copies may not come within bonding distance, of about 1.25 single bonds, except by metal, Si or B atoms, or as bare P. Nothing here tests a layer against breaking up, or against a compound of the film. The cell holds only a few copies, and some counts can't pack evenly in it. So where the binding jumps, and by how much, depends on the cell as well as on the ligand. ", "known_errors": ["Against 9 binding energies of H, O and small molecules on Ru, Rh and Ir, derived from measurements, the mean absolute error was 0.33 eV (29% of the mean size) in rev-vdW-DF2, 0.49 (43%) in r²SCAN+rVV10, 0.33 (29%) in optB88-vdW and 0.29 (25%) in RPBE. In rev-vdW-DF2, all of them were too strong. RPBE's error is mostly that of NH₃ and two alkanes, which it binds too weakly or not at all. In rev-vdW-DF2, 7 differences between them of over 0.2 eV (0.61 on average) were 25% off, and 100% had the right sign. So rev-vdW-DF2 missed our pass mark (0.2 eV and 25%, with differences under 50% off and 85% right in sign). Trends between faces are barely tested. No measured case had a halogen, a precursor or a large ligand, or was on Mo or a compound.", "Against the 7 densest layers seen in vacuum on Ru and Rh, the mean absolute error was 0.10 of a layer (17% of the mean size) in rev-vdW-DF2, 0.14 (23%) in r²SCAN+rVV10, 0.10 (17%) in optB88-vdW and 0.08 (14%) in RPBE. Ours end where one more molecule binds by under 30 kT, partly at assumed temperatures, and Cl's and Br's were 56% and 31% too dense in rev-vdW-DF2, though slow sticking may limit the measured ones. Against 2 measured falls of binding with coverage on Ru, the mean absolute error was 0.18 eV (41% of the mean size) in rev-vdW-DF2, 0.15 (34%) in r²SCAN+rVV10, 0.18 (40%) in optB88-vdW and 0.07 (16%) in RPBE. So rev-vdW-DF2 met our pass mark (20% in the layers, and 0.2 eV and 50% in the falls). No measured case was of a large ligand, or on Mo or a compound.", "For 42 random fragments and faces, a search twice as long from another seed differed by 0.010 eV a copy on average over 216 counts (4% of their mean change with coverage), and 0.24 at worst, where no atom of the slab had moved by over 0.8 Å. Where one had, it was 0.037 eV a copy on average over 69 counts (11% of their mean change with coverage), and 0.23 at worst.", "In 54 random cases with no spin in the narrower cells, VASP's r²SCAN+rVV10 gave the changes in a copy's mean energy with coverage within 0.011 eV of this program's on average (2.4% of their mean size), and 0.05 eV at worst."], "search": "At each count the learned potential PET-MAD began 64 to 112 relaxations, of ordered and random arrangements and of changes to the lowest. Another learned potential also ranked the lowest, with short anneals. DFT relaxed up to 5 of each count, and a lower one may exist.", "reaction": "7 CH4(g) → (EtCp)* + 9.5 H2(g)", "how_to_read": "A further copy's energy is the mean for those added since the row before. Structures have z from the clean slab's highest atom, and leave out H. Distances between copies leave out H.", "clean_face_in_rev-vdW-DF2": {"sides_Å": [[13.1, 0.0], [-4.37, 12.35]], "repeats_of_its_smallest_cell": 8, "work_function_eV": 5.1, "highest_atoms_Å": "Co 7.64 6.18 -1.94; Co 1.09 6.18 -1.94; Co 5.46 3.09 -1.93; Co 9.83 0.00 -1.94; Co -1.09 3.09 -1.93; Co 3.28 0.00 -1.93; Co 3.28 9.26 -1.94; Co -3.28 9.26 -1.93; Si 9.84 6.94 -1.88; Si 3.29 6.94 -1.88; Si 7.66 3.85 -1.88; Si 12.02 0.76 -1.88; Si 1.10 3.85 -1.88; Si 5.47 0.76 -1.88; Si 5.47 10.03 -1.88; Si -1.08 10.03 -1.88; Si 7.63 8.50 -1.88; Si 1.08 8.50 -1.88; Si 5.45 5.41 -1.88; Si 9.81 2.32 -1.88; Si -1.10 5.41 -1.88; Si 3.26 2.33 -1.88; Si 3.26 11.59 -1.88; Si -3.29 11.59 -1.88; Co 6.55 9.26 0.00; Co 0.00 9.26 0.00; Co 4.37 6.18 0.00; Co 8.74 3.09 0.00; Co -2.18 6.18 0.00; Co 2.18 3.09 0.00; Co 6.55 0.00 0.00; Co 0.00 0.00 0.00; Si 6.56 6.94 -0.04; Si 0.01 6.94 -0.04; Si 4.38 3.86 -0.04; Si 8.75 0.76 -0.04; Si 10.93 3.85 -0.04; Si 2.19 0.77 -0.05; Si 2.20 10.03 -0.04; Si 8.75 10.03 -0.04; Si 8.72 5.41 -0.04; Si 2.17 5.42 -0.04; Si 6.54 2.32 -0.04; Si 6.54 11.59 -0.04; Si -0.01 2.32 -0.04; Si 0.00 11.58 -0.05; Si 4.35 8.50 -0.04; Si -2.20 8.50 -0.04"}, "layers": [{"copies": 1, "per_nm²": 0.6, "each_further_copy_eV": {"rev-vdW-DF2": 6.1, "r²SCAN+rVV10": 6.77, "optB88-vdW": 6.13, "RPBE": 8.22, "range": "2.12 eV, 31% of their mean size (0.67 eV without RPBE)", "signs": "agree"}, "in_rev-vdW-DF2": {"copies_by_their_bonds": {"C to 1 Co; C to 1 Co and 1 Si (×2)": 1}, "bonds_to_the_slab_Å": {"C–Co": "2.27 to 2.34", "C–Si": "2.12 to 2.13"}, "mean_bader_charge_e": -0.57, "work_function_eV": 4.53, "largest_move_of_a_slab_atom_Å": 0.23, "structure_Å": "C 1.63 7.12 3.75; C 1.40 5.65 3.40; C 2.56 4.97 2.74; C 3.80 5.54 2.40; C 4.66 4.54 1.79; C 3.83 3.27 1.75; C 2.54 3.60 2.33"}}, {"copies": 2, "per_nm²": 1.2, "each_further_copy_eV": {"rev-vdW-DF2": 6.11, "r²SCAN+rVV10": 6.53, "optB88-vdW": 6.36, "RPBE": 8.55, "range": "2.44 eV, 35% of their mean size (0.42 eV without RPBE)", "signs": "agree"}, "mean_of_all_copies_eV": {"rev-vdW-DF2": 6.1, "r²SCAN+rVV10": 6.65, "optB88-vdW": 6.25, "RPBE": 8.38}, "in_rev-vdW-DF2": {"copies_by_their_bonds": {"C to 1 Co (×2); C to 1 Co and 1 Si (×2); C to 1 Si": 2}, "bonds_to_the_slab_Å": {"C–Co": "2.06 to 2.19", "C–Si": "1.98 to 2.15"}, "to_the_nearest_other_copy_Å": "4.34", "mean_bader_charge_e": -1.15, "work_function_eV": 3.95, "largest_move_of_a_slab_atom_Å": 0.23, "structure_Å": "C 2.60 2.65 4.45; C 3.02 3.01 3.02; C 2.15 2.30 2.00; C 0.77 2.70 1.74; C -0.11 1.43 1.75; C 0.76 0.30 1.97; C 2.18 0.79 1.92; C 5.49 11.13 3.36; C 6.31 9.86 3.14; C 5.87 8.94 2.02; C 4.42 8.49 1.93; C 4.41 6.99 1.97; C 5.76 6.52 1.73; C 6.68 7.77 1.70"}}, {"copies": 3, "per_nm²": 1.9, "each_further_copy_eV": {"rev-vdW-DF2": 6.47, "r²SCAN+rVV10": 7.05, "optB88-vdW": 6.57, "RPBE": 9.12, "range": "2.65 eV, 36% of their mean size (0.58 eV without RPBE)", "signs": "agree"}, "mean_of_all_copies_eV": {"rev-vdW-DF2": 6.23, "r²SCAN+rVV10": 6.79, "optB88-vdW": 6.35, "RPBE": 8.63}, "in_rev-vdW-DF2": {"copies_by_their_bonds": {"C to 1 Co (×2); C to 1 Co and 1 Si (×2); C to 1 Si": 3}, "bonds_to_the_slab_Å": {"C–Co": "2.05 to 2.20", "C–Si": "1.96 to 2.19"}, "to_the_nearest_other_copy_Å": "3.25 to 3.32", "mean_bader_charge_e": -1.22, "work_function_eV": 3.67, "largest_move_of_a_slab_atom_Å": 0.25, "structure_Å": "C 5.85 -1.25 3.46; C 5.67 0.22 3.12; C 6.56 0.80 2.03; C 6.54 2.31 1.90; C 7.96 2.80 1.97; C 8.83 1.66 1.77; C 7.93 0.39 1.77; C 8.34 12.49 4.47; C 8.52 13.03 3.04; C 8.11 12.01 2.00; C 6.67 11.54 1.94; C 6.67 10.03 1.98; C 8.02 9.58 1.73; C 8.93 10.84 1.71; C 3.26 8.11 3.38; C 4.05 6.83 3.16; C 3.60 5.94 2.02; C 2.15 5.50 1.91; C 2.12 4.00 1.96; C 3.46 3.51 1.77; C 4.40 4.75 1.73"}}, {"copies": 4, "per_nm²": 2.5, "each_further_copy_eV": {"rev-vdW-DF2": 6.44, "r²SCAN+rVV10": 7.02, "optB88-vdW": 6.54, "RPBE": 9.12, "range": "2.68 eV, 37% of their mean size (0.58 eV without RPBE)", "signs": "agree"}, "mean_of_all_copies_eV": {"rev-vdW-DF2": 6.28, "r²SCAN+rVV10": 6.84, "optB88-vdW": 6.4, "RPBE": 8.75}, "in_rev-vdW-DF2": {"copies_by_their_bonds": {"C to 1 Co (×2); C to 1 Co and 1 Si (×2); C to 1 Si": 4}, "bonds_to_the_slab_Å": {"C–Co": "2.04 to 2.17", "C–Si": "1.96 to 2.15"}, "to_the_nearest_other_copy_Å": "3.18 to 3.20", "mean_bader_charge_e": -1.28, "work_function_eV": 3.44, "largest_move_of_a_slab_atom_Å": 0.25, "structure_Å": "C 6.18 0.38 4.46; C 5.76 0.00 3.03; C 6.58 0.73 1.99; C 6.52 2.24 1.91; C 7.93 2.77 1.97; C 8.83 1.65 1.74; C 7.96 0.36 1.72; C 3.43 8.02 3.48; C 4.24 6.76 3.16; C 3.73 5.89 2.02; C 2.28 5.47 1.93; C 2.22 3.97 1.97; C 3.55 3.47 1.73; C 4.51 4.70 1.69; C 9.85 13.15 3.52; C 8.37 13.03 3.15; C 8.04 12.06 2.03; C 6.60 11.61 1.90; C 6.57 10.10 1.96; C 7.92 9.64 1.74; C 8.85 10.89 1.73; C -2.53 6.58 4.46; C -2.96 6.19 3.04; C -2.15 6.91 1.99; C -2.20 8.43 1.91; C -0.79 8.95 1.96; C 0.09 7.84 1.73; C -0.77 6.54 1.71"}}, {"copies": 5, "per_nm²": 3.1, "each_further_copy_eV": {"rev-vdW-DF2": 6.79, "r²SCAN+rVV10": 7.66, "optB88-vdW": 6.54, "RPBE": 9.98, "range": "3.44 eV, 44% of their mean size (1.12 eV without RPBE)", "signs": "agree"}, "mean_of_all_copies_eV": {"rev-vdW-DF2": 6.38, "r²SCAN+rVV10": 7.01, "optB88-vdW": 6.43, "RPBE": 9.0}, "in_rev-vdW-DF2": {"copies_by_their_bonds": {"C to 1 Co; C to 1 Si (×2)": 1, "C to 1 Co and 1 Si (×4); C to 1 Si": 1, "C to 1 Co; C to 1 Si (×4)": 1, "C to 1 Co; C to 1 Co and 1 Si; C to 1 Si": 1, "C to 1 Co and 1 Si (×3); C to 1 Si (×2)": 1}, "bonds_to_the_slab_Å": {"C–Co": "2.01 to 2.26", "C–Si": "1.88 to 2.33"}, "to_the_nearest_other_copy_Å": "2.86 to 3.49", "mean_bader_charge_e": -1.65, "work_function_eV": 3.51, "largest_move_of_a_slab_atom_Å": 0.59, "structure_Å": "C 4.41 5.34 4.35; C 4.98 6.09 3.15; C 6.31 5.66 2.63; C 7.12 6.58 1.79; C 8.47 5.87 1.66; C 8.18 4.39 1.97; C 6.92 4.44 2.71; C -1.42 3.12 4.23; C -1.78 2.63 2.83; C -1.26 3.52 1.71; C -1.48 5.00 1.73; C -0.23 5.72 1.48; C 0.93 4.72 1.48; C 0.27 3.33 1.54; C 2.94 0.80 4.27; C 2.26 0.45 2.94; C 3.00 0.99 1.70; C 3.01 2.52 1.69; C 4.43 3.00 1.55; C 5.37 1.79 1.51; C 4.46 0.51 1.52; C 0.12 6.98 5.02; C 0.54 8.07 4.03; C -0.55 8.55 3.12; C -1.81 8.05 2.95; C -2.52 8.77 1.88; C -1.58 9.88 1.49; C -0.35 9.67 2.21; C 7.46 11.24 3.39; C 6.00 11.64 3.15; C 5.44 11.31 1.75; C 5.30 9.79 1.58; C 3.82 9.42 1.68; C 3.05 10.74 1.64; C 4.01 11.87 1.65"}}, {"copies": 8, "per_nm²": 4.9, "each_further_copy_eV": {"rev-vdW-DF2": 7.7, "r²SCAN+rVV10": 8.59, "optB88-vdW": 7.34, "RPBE": 9.98, "range": "2.64 eV, 31% of their mean size (1.25 eV without RPBE)", "signs": "agree"}, "mean_of_all_copies_eV": {"rev-vdW-DF2": 6.88, "r²SCAN+rVV10": 7.6, "optB88-vdW": 6.77, "RPBE": 9.37}, "in_rev-vdW-DF2": {"copies_by_their_bonds": {"C to 1 Co and 1 Si; H to 1 Co": 8}, "bonds_to_the_slab_Å": {"C–Co": "2.28", "C–Si": "2.00", "H–Co": "1.72"}, "to_the_nearest_other_copy_Å": "3.22", "mean_bader_charge_e": -0.62, "work_function_eV": 3.8, "largest_move_of_a_slab_atom_Å": 0.15, "structure_Å": "C 6.88 4.94 6.17; C 7.63 4.96 4.84; C 6.90 5.68 3.74; C 6.29 6.98 3.90; C 5.65 7.33 2.75; C 5.84 6.26 1.74; C 6.65 5.24 2.46; C 9.07 8.03 6.17; C 9.82 8.05 4.83; C 9.09 8.76 3.74; C 8.47 10.07 3.90; C 7.83 10.42 2.75; C 8.02 9.35 1.74; C 8.84 8.33 2.46; C 2.51 8.02 6.17; C 3.26 8.04 4.84; C 2.53 8.76 3.74; C 1.92 10.06 3.90; C 1.28 10.42 2.75; C 1.47 9.35 1.74; C 2.28 8.33 2.46; C 2.51 -1.23 6.17; C 3.26 -1.22 4.84; C 2.54 -0.50 3.74; C 1.92 0.80 3.90; C 1.28 1.16 2.75; C 1.47 0.08 1.74; C 2.29 -0.94 2.46; C 9.06 -1.24 6.17; C 9.81 -1.22 4.84; C 9.09 -0.50 3.74; C 8.47 0.80 3.90; C 7.83 1.15 2.75; C 8.02 0.08 1.74; C 8.84 -0.94 2.46; C 4.70 1.85 6.17; C 5.45 1.87 4.84; C 4.72 2.59 3.74; C 4.10 3.89 3.90; C 3.46 4.24 2.75; C 3.66 3.17 1.74; C 4.47 2.15 2.46; C 11.24 1.85 6.17; C 11.99 1.87 4.84; C 11.27 2.58 3.74; C 10.65 3.89 3.90; C 10.01 4.24 2.75; C 10.21 3.17 1.74; C 11.02 2.15 2.46; C 0.33 4.94 6.17; C 1.08 4.96 4.83; C 0.35 5.67 3.74; C -0.26 6.98 3.90; C -0.90 7.33 2.75; C -0.71 6.26 1.74; C 0.10 5.24 2.46"}}], "denser_layers": "With 9 copies PET-MAD's relaxations left no such layer: two copies came within bonding distance (32 starts). DFT didn't try that count. So the last row is where the search ended, and a real layer may saturate before or after it.", "whether_the_methods_agree_on_further_copies": {"margin_eV": 0.05, "on_each_member's_sign": {"agree": 6, "disagree": 0}, "on_each_pair's_order": {"agree": 10, "disagree": 1, "too_close_to_tell": 4}}, "run_times": ["a search for a fragment's layers with the learned potential PET-MAD (280 atoms): 10,204 s on 16 vCPUs (Intel Xeon).", "anneals by molecular dynamics, and relaxations with a learned potential, and not DFT, 6 runs (136 to 248 atoms): 119 to 139 s each on one shared H100.", "relaxations with a learned potential, and not DFT, 6 runs (136 to 248 atoms): 2 to 3 s each on one shared H100.", "rev-vdW-DF2 relaxation of a slab in our DFT code, 25 runs (120 to 248 atoms): 55 to 1,093 s each on 16 vCPUs (AMD EPYC, Intel Xeon).", "rev-vdW-DF2 single point on a slab in our DFT code, with a search for lower electronic states, 8 runs (120 to 248 atoms): 70 to 1,274 s each on 16 vCPUs (AMD EPYC, Intel Xeon).", "r²SCAN+rVV10 single point on a slab in our DFT code, with a search for lower electronic states, 7 runs (120 to 248 atoms): 188 to 898 s each on 16 vCPUs (AMD EPYC, Intel Xeon).", "optB88-vdW single point on a slab in our DFT code, with a search for lower electronic states, 7 runs (120 to 248 atoms): 33 to 142 s each on 16 vCPUs (AMD EPYC, Intel Xeon).", "RPBE single point on a slab in our DFT code, with a search for lower electronic states, 7 runs (120 to 248 atoms): 47 to 187 s each on 16 vCPUs (AMD EPYC, Intel Xeon)."]}